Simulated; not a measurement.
{"formula": "Rb7EuFe6O2(PO4)8", "space_group": "P-1", "property": "Bader charges", "method": {"name": "r²SCAN+U (U = 2.5 eV on Fe), with Bader's analysis of the density", "program": "our DFT code", "known_error": "In our tests on over 100 crystals, our DFT code's and VASP's mean charges of an element differed by 0.01 e in the median, and by about 0.3 e at most, in perchlorates, where our DFT code's match a calculation with all the electrons."}, "notes": ["Sites are numbered by element in the order of the structure's list, and are given only where an element's atoms differ by 0.05 e or more.", "A Bader charge is not an oxidation state: in a salt it's usually smaller, and in an alloy it also counts how the atoms share the space.", "Our own script averages the atoms' charges, and gives any maximum of the density on a bond between two like atoms of a non-metal or metalloid to those atoms.", "The remaining notes are on the crystal's structure and ground state.", "r²SCAN puts Eu's filled 4f levels too high, which narrows the gap of a compound of divalent Eu or closes it, and its volume can be 5% too small. It also binds trivalent Eu too weakly, by about 0.6 eV for each Eu atom beyond its usual error, in our test against measurement.", "Beside the open 4f shell of trivalent Ce, Eu or Yb, the gap in r²SCAN+U usually opens at the 4f levels, and was 4 to 8 times too narrow in our tests on five oxides.", "r²SCAN+U can choose the wrong magnetic order, or give one to a crystal that really has none."], "caution": "The crystal's structure or ground state is in some doubt; see the notes after the results.", "structure": {"cell": {"a": 9.324, "b": 9.93, "c": 10.029, "alpha": 92.02, "beta": 93.95, "gamma": 116.08}, "sites": [["Rb", "1a", 0, 0, 0], ["Rb", "2i", 0.126, 0.975, 0.3754], ["Rb", "2i", 0.1823, 0.4398, 0.9064], ["Rb", "2i", 0.4257, 0.791, 0.6587], ["Eu", "1g", 0, 0.5, 0.5], ["Fe", "2i", 0.3353, 0.0933, 0.7551], ["Fe", "2i", 0.3418, 0.4222, 0.2774], ["Fe", "2i", 0.3452, 0.8937, 0.0337], ["P", "2i", 0.0589, 0.7573, 0.783], ["P", "2i", 0.2902, 0.3307, 0.5704], ["P", "2i", 0.3045, 0.7338, 0.3075], ["P", "2i", 0.4107, 0.2321, 0.0387], ["O", "2i", 0.08, 0.6288, 0.712], ["O", "2i", 0.1166, 0.2704, 0.218], ["O", "2i", 0.1265, 0.7828, 0.9316], ["O", "2i", 0.1471, 0.9032, 0.7092], ["O", "2i", 0.165, 0.3914, 0.5547], ["O", "2i", 0.2075, 0.7141, 0.4287], ["O", "2i", 0.2155, 0.1751, 0.6283], ["O", "2i", 0.2424, 0.8053, 0.199], ["O", "2i", 0.2834, 0.5801, 0.2497], ["O", "2i", 0.3175, 0.2189, 0.9004], ["O", "2i", 0.3215, 0.086, 0.1085], ["O", "2i", 0.339, 0.3058, 0.4297], ["O", "2i", 0.4122, 0.3672, 0.1195], ["O", "2i", 0.413, 0.7332, 0.9724], ["O", "2i", 0.4335, 0.4407, 0.6632], ["O", "2i", 0.432, 0.0071, 0.8765], ["O", "2i", 0.4834, 0.8379, 0.3551]], "relaxed_in": "r²SCAN+U (U = 2.5 eV on Fe)", "starting_structure": "a calculated one from the Materials Project"}, "values": {"mean_charges_e": {"Rb": 0.9, "Eu": 2.23, "Fe": 1.98, "P": 3.87, "O": -1.51}, "charges_of_unlike_sites_e": {"Fe1": 1.94, "Fe2": 2.01, "Fe3": 1.98, "O1": -1.55, "O2": -1.53, "O3": -1.54, "O4": -1.51, "O5": -1.56, "O6": -1.56, "O7": -1.54, "O8": -1.53, "O9": -1.5, "O10": -1.5, "O11": -1.55, "O12": -1.51, "O13": -1.5, "O14": -1.53, "O15": -1.53, "O16": -1.23, "O17": -1.52}, "mean_basin_volumes_Å3": {"Rb": 27.0, "Eu": 15.5, "Fe": 8.3, "P": 2.8, "O": 16.1}}, "ground_state": {"method": "r²SCAN+U", "program": "our DFT code", "energy_above_hull_meV_per_atom": 0, "magnetic_order": "ferrimagnetic", "kind_of_order_is_decided_in_this_method": false}, "notes_on_the_results": {"notes": ["The remaining notes are on the crystal's structure and ground state.", "Its Eu has a moment of about 6 μB, which marks it as trivalent, or nearly so. The real trivalent ion has no moment in its ground state, since its orbital moment, which is left out here, cancels its spin. r²SCAN+U also puts its one empty majority-spin 4f level at or just above the Fermi level, which closes any real gap or makes it far too narrow.", "The magnetic order is undecided, since the lowest states are too close to rank with confidence."]}, "run_times": {"this_property": ["Our DFT code, r²SCAN+U single point with Bader charges (56 atoms, 48 k-points, spin-polarised): 6.0 min on 16 vCPUs (AMD EPYC)."]}}